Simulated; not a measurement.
{"property": "binding energies and charge levels of a defect pair", "host": "wurtzite ZnO", "formula": "ZnO", "space_group": "P6_3mc", "defect": "Si on a site of Zn next to a vacancy of Zn", "symbol": "Si_Zn–v_Zn", "method": "The defects' values and the gaps are calculated by DFT, and not measured. The main ones are the hybrid HSE06's, with PBE0's and r²SCAN's beside them where those were obtained. The program is the DFT code, a plane-wave PAW code, at 420 eV, with one mean-value k-point in each supercell. In every functional the cell is held at r²SCAN's lattice, and the host's sites and the distances between them are r²SCAN's. At each charge r²SCAN relaxed many starts in the small cell (sites, bonds made or broken, spins and random moves), and the best of those in the main cell. HSE06 then relaxed the best few at the charges that might be stable, with further starts where a carrier might settle on one atom. PBE0, whose gap is wider, relaxed HSE06's lowest states again. Charged cells have Kumagai and Oba's correction (Phys. Rev. B 89, 195205), by our own code, with the static permittivity. Band edges are the perfect crystal's in the same functional, a hybrid's from a coarse mesh plus r²SCAN's change to a fine one, and they aren't shifted to the measured gap. As a check of the size, r²SCAN's lowest structures were relaxed again in the large cell. There is no spin–orbit coupling, dispersion term or vibrational energy. Each run's spin is collinear and fixed. Open shells with no net spin were tried only on dangling bonds in a covalent crystal, or where some moments had turned over by themselves. Holes on separate anions were mostly tried only with parallel spins, so their net spin is undecided.", "known_error": "Against 60 measured levels of pairs, most of them in Si and none a deep one in an oxide, this method's HSE06 missed by 0.09 eV on average and by at most 0.42, so close levels or spins may be in the wrong order, and 14 of the 60 came out metastable or at or beyond a band's edge. Against 18 measured binding energies HSE06 missed by 0.21 eV on average and by at most 0.74, nearly always binding too strongly. Other functionals' values weren't checked against measurements. Levels in wide-gap oxides and nitrides are probably less sure, since they move with the share of exact exchange. The large cell moved about 95% of r²SCAN's levels and bindings by 0.09 eV or less, though it tends to move a layered host's further. Searching 61 defects again, with three times the random moves, found a lower state in HSE06 for 5 of them, by 0.2 to 0.5 eV, and at 7 of 183 stable charges.", "definitions": "The two parts are nearest neighbours of their kinds of site, and an interstitial lies beside its partner or on an atom beside it. A binding energy is the separate parts' energy less the pair's, so it's positive where they attract. At a fixed charge the parts share it in the cheapest way that their counted states allow, which may leave a hole (h⁺) or an electron (e⁻) to the crystal. At a given Fermi level each has its own stable charge, and electrons come and go at that level. A neutral defect is the lowest of its neutral state and its charged ones with their carriers given to the crystal, at the band's edge or self-trapped. Each charge has the lowest sites, shape and spin that were found for it, so a level may join states on unlike sites. Levels are thermodynamic. Stable charges, structures and unlabelled values are HSE06's. A level at or just beyond an edge is of a localised state, and may lie inside the real gap, above all where HSE06's is too narrow. Another functional's values are for the same charges, from its own valence band, and may lie outside its own gap. They're left out where no such state was obtained in it, or its lowest isn't counted. A state isn't counted if a carrier has over 30% of its weight spread on the far half of the atoms, so shallow, hydrogen-like levels are missing, and such a donor or acceptor shows as charged across the gap. Nor is one in which the host breaks down at an extreme charge, by joining its anions with more holes than the parts bring or by further atoms leaving their sites, though most that have a milder charge's shape do count, as do most pairs with v_O at +2. Such states weren't searched in full. A state's energy is its cell's less the perfect cell's, with its electrons exchanged at the valence band's top and no reservoir for its atoms. Its nearest atoms are in Å from its middle. An atom's moment is the spin in its share of the cell, which can be a neighbour's dangling bond's. A small v is a vacancy.", "notes_with_values_in_HSE06_unless_they_name_another_method": [], "band_gap_eV": {"HSE06": 2.53, "PBE0": 3.21, "r2SCAN": 1.24}, "binding_energies": {"at_fixed_charge": [{"reaction": "Si_Zn(+2) + v_Zn(0) → Si_Zn–v_Zn(+2)", "binding_eV": {"HSE06": 0.85, "PBE0": 0.85, "r2SCAN": 0.82, "r2SCAN_in_the_large_cell": 0.9}}, {"reaction": "Si_Zn(+2) + v_Zn(-1) → Si_Zn–v_Zn(+1)", "binding_eV": {"HSE06": 1.57, "PBE0": 1.57, "r2SCAN": 1.48, "r2SCAN_in_the_large_cell": 1.42}}, {"reaction": "Si_Zn(+2) + v_Zn(-2) → Si_Zn–v_Zn(0)", "binding_eV": {"HSE06": 2.14, "PBE0": 2.14, "r2SCAN": 2.07, "r2SCAN_in_the_large_cell": 2.03}}], "by_fermi_level_in_HSE06": [{"fermi_level": "the valence band's top", "reaction": "Si_Zn(+2) + v_Zn(+1) + e⁻ → Si_Zn–v_Zn(+2)", "binding_eV": {"HSE06": 0.51}}, {"fermi_level": "mid-gap", "reaction": "Si_Zn(+2) + v_Zn(-2) → Si_Zn–v_Zn(0)", "binding_eV": {"HSE06": 2.14}}, {"fermi_level": "the conduction band's bottom", "reaction": "Si_Zn(+2) + v_Zn(-2) → Si_Zn–v_Zn(0)", "binding_eV": {"HSE06": 2.14}}], "between_neutral_defects_in_HSE06": {"binding_eV": {"HSE06": 5.37}, "with_their_carriers_in_the_crystal": ["Si_Zn(+2)"]}, "further_apart_in_r2SCAN": {"charge": 0, "about": "Some pairings beyond nearest neighbours, on the nearest pair's kinds of site, each relaxed once at its spin, with no search. A negative energy means that it's bound more strongly.", "pairings": [{"sites_apart_Å": 4.56, "energy_above_the_nearest_pair_eV": {"r2SCAN": 0.63}}, {"sites_apart_Å": 4.56, "energy_above_the_nearest_pair_eV": {"r2SCAN": 0.64}}, {"sites_apart_Å": 4.56, "energy_above_the_nearest_pair_eV": {"r2SCAN": 0.74}}, {"sites_apart_Å": 4.56, "energy_above_the_nearest_pair_eV": {"r2SCAN": 0.78}}]}}, "stable_charges_in_HSE06": [2, 1, 0], "charge_transition_levels": [{"transition": "(+2/+1)", "above_valence_band_eV": {"HSE06": 0.02, "PBE0": 0.39, "r2SCAN": -0.46, "r2SCAN_in_the_large_cell": -0.32}, "below_conduction_band_in_HSE06_eV": 2.51}, {"transition": "(+1/0)", "above_valence_band_eV": {"HSE06": 0.52, "PBE0": 0.89, "r2SCAN": -0.02, "r2SCAN_in_the_large_cell": -0.03}, "below_conduction_band_in_HSE06_eV": 2.01}], "parts_alone": {"Si_Zn": {"stable_charges_in_HSE06": [2], "charge_transition_levels": []}, "v_Zn": {"stable_charges_in_HSE06": [1, 0, -1, -2], "charge_transition_levels": [{"transition": "(+1/0)", "above_valence_band_eV": {"HSE06": 0.34, "PBE0": 0.71, "r2SCAN": -0.18}, "below_conduction_band_in_HSE06_eV": 2.19}, {"transition": "(0/-1)", "above_valence_band_eV": {"HSE06": 0.74, "PBE0": 1.11, "r2SCAN": 0.19, "r2SCAN_in_the_large_cell": 0.2}, "below_conduction_band_in_HSE06_eV": 1.79}, {"transition": "(-1/-2)", "above_valence_band_eV": {"HSE06": 1.09, "PBE0": 1.47, "r2SCAN": 0.57, "r2SCAN_in_the_large_cell": 0.58}, "below_conduction_band_in_HSE06_eV": 1.44}]}}, "states": [{"method": "HSE06", "charge": 2, "stable_for_fermi_levels_eV": [0.0, 0.02], "net_spin_μB": 2, "structure": "One Si lies on a 4-fold site of Zn, with 4 O at 1.62 to 1.68 Å. A 4-fold site of Zn is empty, 3.25 Å from the Si. Its largest moments, in μB, are 0.87 on O and 0.86 on O.", "energy_eV": {"HSE06": 6000.697}, "of_which_Kumagai_Oba_correction_eV": 0.371, "nearest_atoms": ["Si 0.00 -0.93 1.33", "O 0.00 0.64 0.94", "O 1.36 -1.72 0.78", "O -1.36 -1.71 0.78", "O 0.00 -1.01 3.01", "O 0.00 -0.92 -1.99", "O 1.84 1.99 -2.07", "O -1.84 1.99 -2.07"], "next_state_found": {"method": "HSE06", "higher_by_eV": {"HSE06": 0.05}, "net_spin_μB": 2, "structure": "One Si lies on a 4-fold site of Zn, with 4 O at 1.62 to 1.67 Å. A 4-fold site of Zn is empty, 3.28 Å from the Si. Its largest moments, in μB, are 0.86 on O and 0.86 on O."}}, {"method": "HSE06", "charge": 1, "stable_for_fermi_levels_eV": [0.02, 0.52], "net_spin_μB": 1, "structure": "One Si lies on a 4-fold site of Zn, with 4 O at 1.62 to 1.67 Å. A 4-fold site of Zn is empty, 3.29 Å from the Si. Its largest moments, in μB, are 0.87 on O.", "energy_eV": {"HSE06": 6000.718}, "of_which_Kumagai_Oba_correction_eV": 0.006, "nearest_atoms": ["Si -1.64 0.02 -0.01", "O -0.41 0.88 -0.59", "O -1.62 -1.56 -0.53", "O -1.63 0.00 1.66", "O -3.05 0.75 -0.51", "O 1.68 -1.96 -0.68", "O 1.67 -0.01 2.14", "O 3.49 1.04 -0.71"], "next_state_found": {"method": "HSE06", "higher_by_eV": {"HSE06": 0.06}, "net_spin_μB": 1, "structure": "One Si lies on a 4-fold site of Zn, with 4 O at 1.62 to 1.67 Å. A 4-fold site of Zn is empty, 3.25 Å from the Si. Its largest moments, in μB, are 0.87 on O."}}, {"method": "HSE06", "charge": 0, "stable_for_fermi_levels_eV": [0.52, 2.53], "net_spin_μB": 0, "structure": "One Si lies on a 4-fold site of Zn, with 4 O at 1.61 to 1.67 Å. A 4-fold site of Zn is empty, 3.29 Å from the Si.", "energy_eV": {"HSE06": 6001.24}, "of_which_Kumagai_Oba_correction_eV": 0, "nearest_atoms": ["Si -1.64 0.02 -0.01", "O -0.41 0.88 -0.59", "O -1.63 -1.56 -0.53", "O -1.63 0.00 1.66", "O -3.05 0.76 -0.52", "O 1.66 -2.03 -0.68", "O 3.41 1.01 -0.67", "O 1.64 -0.03 2.25"], "next_state_found": {"method": "HSE06", "higher_by_eV": {"HSE06": 0.08}, "net_spin_μB": 0, "structure": "One Si lies on a 4-fold site of Zn, with 4 O at 1.62 to 1.68 Å. A 4-fold site of Zn is empty, 3.27 Å from the Si."}}], "search": {"charges_tried": [-2, -1, 0, 1, 2], "r2SCAN_relaxations_in_the_small_cell": 266, "r2SCAN_relaxations_in_the_main_cell": 22, "HSE06_relaxations": 13}, "host_crystal": {"lattice": "relaxed in r²SCAN", "primitive_cell_Å": ["3.2351 0.0000 0.0000", "-1.6176 2.8017 0.0000", "0.0000 0.0000 5.2112"], "atoms_Å": ["Zn 0.0000 1.8678 5.2096", "Zn 1.6176 0.9339 2.6040", "O 0.0000 1.8678 1.9767", "O 1.6176 0.9339 4.5823"], "static_permittivity_in_r2SCAN_xx_yy_zz": [8.8, 8.8, 9.7], "supercells": {"small": {"atoms": 72, "nearest_image_Å": 10}, "main": {"atoms": 140, "nearest_image_Å": 12.4, "matrix": [[2, 4, -1], [1, -3, -1], [-4, -3, -1]], "k_point": [0.23, -0.23, 0.25]}, "large": {"atoms": 280, "nearest_image_Å": 16}}}, "run_times": ["search of many r²SCAN relaxations, four at a time, in the small cell, 9 runs (71 to 72 atoms): 693 to 1,092 s each on 16 vCPUs (AMD EPYC).", "r²SCAN relaxation, in the main cell, 27 runs: 40 to 236 s each on 8 vCPUs (AMD EPYC).", "HSE06 band edges, in the primitive cell (4 atoms): 8 s on 32 vCPUs (AMD EPYC).", "r²SCAN band edges, in the primitive cell, 2 runs (4 atoms): 5 to 10 s each on 32 vCPUs (AMD EPYC).", "HSE06 relaxation, in the main cell, 14 runs: 5 to 22 s each on one H100.", "r²SCAN relaxation, in the large cell: 57 s on 32 vCPUs (AMD EPYC).", "r²SCAN relaxation, in the large cell, 3 runs: 5 to 10 s each on one H100.", "PBE0 relaxation, in the main cell, 4 runs: 5 to 10 s each on one H100.", "PBE0 band edges, in the primitive cell (4 atoms): 7 s on 32 vCPUs (AMD EPYC)."]}